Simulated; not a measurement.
{"formula": "Ca2YbSb2", "space_group": "P-3m1", "property": "a calculation that gave no result", "of": {"calculation": "an absorption spectrum with spin–orbit coupling", "settings": {"gap": "HSE06", "wavelength": 589, "thickness": 500}}, "method": {"name": "an absorption spectrum with spin–orbit coupling, for the crystal as relaxed in r²SCAN+rVV10", "program": "dft"}, "notes": ["The remaining notes are on the crystal's structure and ground state.", "r²SCAN binds trivalent Yb too weakly, by about 0.6 eV for each Yb atom beyond its usual error, and divalent YbCl₂ by 0.4, in our tests against measurement. It also puts Yb's filled 4f levels too high, which narrows the gap of a compound of divalent Yb or closes it.", "The ground state's two gaps alone don't show whether spin–orbit coupling has inverted the bands.", "With spin–orbit coupling a gap in r²SCAN+rVV10 is usually too narrow, unless the bands are inverted, so it needn't be nearer the real one than the gap without."], "caution": "The crystal's structure or ground state is in some doubt; see the notes after the results.", "structure": {"cell": {"a": 5.091, "c": 7.269}, "sites": [["Ca", "2d", "1/3", "2/3", 0.3362], ["Yb", "1a", 0, 0, 0], ["Sb", "2d", "1/3", "2/3", 0.7833]], "relaxed_in": "r²SCAN+rVV10", "starting_structure": "a guess, made by putting other elements into another crystal's structure, and relaxing or resizing it with learned potentials"}, "ground_state": {"method": "r²SCAN+rVV10", "program": "dft", "energy_above_hull_meV_per_atom": 87, "magnetic_order": "none"}, "notes_on_the_results": {"notes": ["With spin–orbit coupling r²SCAN's bands have no gap, against 0.14 eV without it, and a metal's spectrum with the coupling hasn't been set up here.", "The remaining notes are on the crystal's structure and ground state.", "In r²SCAN+rVV10, a gap as narrow as this crystal's is often half the real one, or less."]}, "run_times": {"this_calculation": ["r²SCAN single point, 2 runs (5 atoms): 8 s (72 k-points) and 16 s (288 k-points) on 4 vCPUs (Intel Xeon).", "r²SCAN single point with band energies, 2 runs (5 atoms, 144 k-points): 10 s (bands at 9 k-points) and 27 s (bands at 98 k-points) on 4 vCPUs (Intel Xeon).", "r²SCAN+SOC single point with band energies (5 atoms, 108 k-points, with a search for the band edges over many further k-points): 10 s on 16 vCPUs (Intel Xeon).", "Together these used 6.7 vCPU-minutes."]}}